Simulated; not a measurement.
{"formula": "CuMnO2", "space_group": "C2/m", "property": "relaxed structure and ground state", "method": {"name": "vdW-DF3-opt2", "program": "VASP 6.6.1", "in_general": "The crystal is relaxed with density functional theory in VASP, a plane-wave PAW code, using vdW-DF3-opt2, a nonlocal van der Waals functional, with spin. DFT starts from a learned potential's guess (PET-MAD or PET-OMat) where that lies near the starting structure, and from the starting structure too where the guess goes far. A few collinear magnetic orders are tried wherever a moment survives, and the relaxation keeps the starting symmetry unless such an order lowers it. All this is at 0 K, for perfectly ordered crystals, without zero-point energy, spin–orbit coupling or a Hubbard U. VASP gives the energies, forces and stresses, and our own optimiser moves the atoms and the cell, with the stress corrected for the finite cutoff.", "caveats": ["This functional's exchange is a GGA's, which makes a magnetic insulator's gap far too narrow, or closes it. In our test rev-vdW-DF2 gave NiCl₂ 1.0 eV, where HSE06 gave 4.2."]}, "notes": ["This functional's exchange is a GGA's, which makes a magnetic insulator's gap far too narrow, or closes it. In our test rev-vdW-DF2 gave NiCl₂ 1.0 eV, where HSE06 gave 4.2."], "values": {"volume_Å3_per_atom": 11.4, "density_g_per_cm3": 5.48, "formation_energy_eV_per_atom": -1.355, "band_gap_eV": 0.5, "least_direct_gap_eV": 0.73, "magnetic_order": "antiferromagnetic", "net_spin_moment_μB_per_formula_unit": 0.0, "largest_atomic_spin_moment_μB": 3.07}, "structure": {"cell": {"a": 5.554, "b": 2.863, "c": 5.909, "beta": 103.96}, "sites": [["Cu", "2a", 0, 0, 0], ["Mn", "2d", 0, 0.5, 0.5], ["O", "4i", 0.0921, 0, 0.3201]], "relaxed_in": "vdW-DF3-opt2", "starting_structure": "a calculated one from the Materials Project", "before_relaxation": {"space_group": "C2/m", "cell": {"a": 5.575, "b": 2.893, "c": 5.875, "beta": 103.97}, "sites": [["Cu", "2a", 0, 0, 0], ["Mn", "2d", 0, 0.5, 0.5], ["O", "4i", 0.095, 0, 0.32]]}}, "notes_on_the_results": {"notes": ["Relaxed CuMnO₂: space group C2/m, 4 atoms in the primitive cell, 11.40 Å³ per atom, 5.48 g/cm³", "Neighbours: Cu has 2 O at 1.84 Å (180° apart) and 2 Cu at 2.86 Å. Mn has 6 O (4 at 1.92 and 2 at 2.26 Å) [MnO₆ octahedron, uneven bonds, angles 84 to 96°]. O has 1 Cu at 1.84 Å and 3 Mn (2 at 1.92 and 1 at 2.26 Å). The shortest Mn–Mn distance is 2.86 Å and Cu–Mn 3.28 Å.", "Formation energy: −1.355 eV per atom, from fcc Cu (space group Fm-3m), antiferromagnetic fcc Mn (space group Fm-3m, not its usual form) and O₂ molecules.", "Magnetism: antiferromagnetic, with no net moment. Spins are opposed in all of the Mn–Mn pairs at 2.86 Å and in half at 3.12 Å. The spins form alternating (110) layers, 2.5 Å apart. The moments within atomic spheres, whose radii are about 0.4 of each atom's shortest bond and so grow with it, are Mn ±3.07, O ±0.04 μB.", "This is the lowest state found from 12 collinear starts. On the structure relaxed from parallel spins, rougher runs with fewer k-points give the states these energies in meV per Mn, by the share of Mn–Mn pairs that are opposed: this order (all at 2.89 Å, half at 3.14 Å, all at 5.58 Å and none at 5.88 Å), −91; all at 2.89 Å, half at 3.14 Å, all at 5.58 Å and all at 5.88 Å, −90; all at 2.89 Å, half at 3.14 Å, none at 5.58 Å and none at 5.88 Å, −87; all at 2.89 Å, half at 3.14 Å, none at 5.58 Å and all at 5.88 Å, −83; parallel, 0. With each relaxed and with the full k-points, this state lies 99 meV per Mn below parallel spins. The list leaves out further states, from −33 up. In the list, the state at 0 is a metal.", "This order strains the crystal by up to 0.5%, which is averaged out in the structure above.", "Band gap (vdW-DF3-opt2): 0.50 eV, indirect. The least direct gap is 0.73 eV. That is in the zone of the magnetic cell, which is twice as large as the crystal's primitive cell and folds its bands."]}, "run_times": {"this_calculation": ["VASP, vdW-DF3-opt2 single point, 19 runs (spin-polarised): from 31 s (4 atoms, 108 k-points, light settings) to 3.0 min (8 atoms, 240 k-points) on 16 vCPUs, summing to 23 min.", "VASP, vdW-DF3-opt2 single point, 3 runs (16 atoms, spin-polarised, light settings): from 2.5 min (98 k-points) to 4.6 min (96 k-points) on 32 vCPUs, summing to 10 min.", "The learned potential PET-OMat, finite-difference Hessian to precondition DFT's relaxation, 5 runs: from 8 s (4 atoms) to 9 s (8 atoms) on 4 vCPUs, summing to 41 s.", "VASP, vdW-DF3-opt2 relaxation, 5 runs (spin-polarised): from 3.1 min (4 atoms, 400 k-points, 4 steps) to 13 min (4 atoms, 2,400 k-points, 3 steps) on 16 vCPUs, summing to 33 min.", "VASP, vdW-DF3-opt2 single point with band energies (8 atoms, 240 k-points, bands at 813 k-points, spin-polarised): 13 min on 16 vCPUs (Intel Xeon).", "Together these used 24 vCPU-hours."]}}